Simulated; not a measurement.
{"material": "amorphous Al₂Si₂O₇ on InGaAs₂", "family": "amorphous insulators on silicon, germanium and other cubic channels", "design": {"channel": "InGaAs2", "host": "Si", "guest": "Al", "share": 0.5, "nitrogen": 0}, "what": "one cell of amorphous Al₂Si₂O₇", "formula": "Al22O77Si22", "method": "Quenched from the melt with the learned potential PET-MAD, which also gave the vibrations, and relaxed with its cell in r²SCAN (our DFT code). The gap with vibrations is from one snapshot, so its difference from the gap at rest is noisy. A gap is at Γ. It passes over one filled level for every 20 anions, and up to as many empty ones that are spread over fewer than ten atoms. The optical permittivity is from r²SCAN in VASP.", "check_against_measurements": {"summary": "This method failed its check, against internal photoemission from one group on 12 channels and photoemission from seven groups on silicon. Between channels, a change in the insulator's conduction edge over the channel's valence edge was 0.68 eV off (root mean square), where 0.5 was allowed and predicting no change gives 0.70. A change of insulator was 0.69 eV off for electrons, against 0.64, and 0.87 for holes, against 0.92. Without silica, both were about twice as far off as predicting no change. Against internal photoemission, the conduction edges of insulators other than silica lay 0.5 eV too low on silicon, on average, and 0.5 eV too high on germanium. Barriers for holes were 0.7 eV too high on average, and Al₂O₃'s and HfO₂'s on silicon 0.9 to 2.3 eV too high. Nine of the alloy channels weren't compared, SiGe among them. The channel's gap, which the barrier for electrons subtracts, is unchecked, as are the density, the permittivity and the bonds.", "properties": {}}, "caveats": ["By our own rule, a cell is partly crystallised if its cations' strongest Bragg peak is over half a perfect crystal's. Glassy ones have 0.15 to 0.4 of it, and some lie between.", "The hybrid's gaps of these glasses can miss those of real films by about 2 eV either way. Silica's is 9.9 eV against a measured 8.9 (Afanas'ev and Stesmans, 2000)."], "quench_ps": 13.8, "partly_crystallised": false, "density_g_cm3": 2.221, "optical_permittivity_zz": 2.167, "gap_ev": {"r2scan": 5.203, "hse06": 6.295, "dielectric_dependent_pbe0": 9.22, "dielectric_dependent_pbe0_with_vibrations": 8.784}, "cations": {"Al": {"anions_around": 4.227, "median_bond_angstrom": 1.783}, "Si": {"anions_around": 4.0, "median_bond_angstrom": 1.62}}, "largest_force_left_ev_angstrom": 0.061, "structure_from_learned_potential": {"lattice_angstrom": [[12.226, 0.0, 0.0], [0.0, 12.226, 0.0], [0.0, 0.0, 12.226]], "sites_fractional": [["O", 0.9758, 0.1618, 0.9932], ["O", 0.7204, 0.4867, 0.1079], ["O", 0.4977, 0.292, 0.1968], ["O", 0.8921, 0.4316, 0.7654], ["Al", 0.4154, 0.5443, 0.1316], ["O", 0.5004, 0.3901, 0.8087], ["Al", 0.695, 0.2099, 0.9405], ["O", 0.8964, 0.1061, 0.566], ["Al", 0.5959, 0.3952, 0.1322], ["O", 0.4941, 0.7461, 0.6032], ["O", 0.4614, 0.3812, 0.4248], ["O", 0.8836, 0.5809, 0.0091], ["Si", 0.5561, 0.6385, 0.5549], ["O", 0.2015, 0.6713, 0.8008], ["Al", 0.4638, 0.8835, 0.8724], ["O", 0.3773, 0.9908, 0.8917], ["Al", 0.3433, 0.118, 0.9285], ["Al", 0.0324, 0.4227, 0.7526], ["Al", 0.1215, 0.9723, 0.3816], ["Al", 0.2226, 0.0113, 0.1867], ["Si", 0.1933, 0.2327, 0.6283], ["O", 0.6224, 0.2628, 0.0541], ["Si", 0.9834, 0.1628, 0.4871], ["Si", 0.966, 0.3612, 0.3475], ["O", 0.1396, 0.9964, 0.0434], ["Al", 0.3928, 0.3393, 0.2903], ["Si", 0.0583, 0.9043, 0.9888], ["O", 0.1285, 0.3371, 0.0702], ["Al", 0.5202, 0.494, 0.359], ["O", 0.1446, 0.3036, 0.7412], ["O", 0.6992, 0.0663, 0.6839], ["Si", 0.3692, 0.0578, 0.6328], ["O", 0.6829, 0.6881, 0.0439], ["O", 0.0478, 0.8039, 0.0749], ["O", 0.4784, 0.0987, 0.7026], ["O", 0.2506, 0.0235, 0.343], ["Si", 0.7918, 0.6431, 0.4771], ["Al", 0.4196, 0.4583, 0.9121], ["O", 0.0852, 0.2122, 0.5597], ["O", 0.4193, 0.4851, 0.2581], ["O", 0.5551, 0.862, 0.149], ["O", 0.3799, 0.7874, 0.7819], ["Si", 0.9995, 0.5798, 0.9462], ["Si", 0.0919, 0.7491, 0.8002], ["O", 0.9871, 0.7538, 0.2791], ["O", 0.5174, 0.5347, 0.6335], ["O", 0.2799, 0.4056, 0.9153], ["O", 0.0292, 0.4536, 0.4204], ["O", 0.4119, 0.1928, 0.0264], ["O", 0.8555, 0.7587, 0.4722], ["O", 0.4077, 0.109, 0.5176], ["Al", 0.2153, 0.6698, 0.0791], ["Si", 0.561, 0.7504, 0.0721], ["O", 0.761, 0.6008, 0.3556], ["O", 0.1114, 0.9248, 0.2419], ["O", 0.251, 0.1124, 0.6638], ["O", 0.0309, 0.0742, 0.4047], ["O", 0.064, 0.4904, 0.6334], ["O", 0.2857, 0.7411, 0.9793], ["O", 0.0615, 0.4683, 0.8908], ["Si", 0.5955, 0.0538, 0.7605], ["Si", 0.5134, 0.1954, 0.1065], ["O", 0.1938, 0.7286, 0.2046], ["O", 0.264, 0.3457, 0.2342], ["Si", 0.7486, 0.5764, 0.0096], ["O", 0.7697, 0.0945, 0.9642], ["Al", 0.1406, 0.7579, 0.5628], ["O", 0.723, 0.5264, 0.8882], ["O", 0.5107, 0.3065, 0.6303], ["O", 0.4761, 0.9866, 0.3194], ["O", 0.3597, 0.2219, 0.8188], ["O", 0.3548, 0.9762, 0.1447], ["O", 0.4911, 0.4549, 0.0405], ["O", 0.522, 0.6117, 0.4327], ["O", 0.0631, 0.6542, 0.4909], ["O", 0.6871, 0.6534, 0.5595], ["Al", 0.411, 0.2706, 0.501], ["Si", 0.0071, 0.5332, 0.5235], ["Al", 0.381, 0.0735, 0.3768], ["Si", 0.0825, 0.7982, 0.2039], ["O", 0.1704, 0.1548, 0.1639], ["O", 0.0549, 0.3019, 0.2704], ["O", 0.4868, 0.6631, 0.1352], ["Al", 0.9838, 0.7608, 0.4183], ["Si", 0.4819, 0.9669, 0.1888], ["O", 0.5128, 0.785, 0.9563], ["Al", 0.8372, 0.0808, 0.6851], ["O", 0.7601, 0.3149, 0.8797], ["O", 0.3705, 0.928, 0.6274], ["Al", 0.7595, 0.496, 0.2612], ["O", 0.6269, 0.4412, 0.2741], ["O", 0.9231, 0.2653, 0.4291], ["O", 0.29, 0.3003, 0.574], ["Al", 0.1085, 0.1425, 0.03], ["Si", 0.5566, 0.4231, 0.6868], ["O", 0.278, 0.7425, 0.5848], ["Al", 0.2373, 0.2857, 0.8523], ["O", 0.9381, 0.9539, 0.9693], ["O", 0.8767, 0.5546, 0.5335], ["Si", 0.3182, 0.6914, 0.8625], ["O", 0.098, 0.5887, 0.0368], ["O", 0.2056, 0.1707, 0.931], ["O", 0.3785, 0.2144, 0.3621], ["O", 0.5779, 0.935, 0.8041], ["Si", 0.8957, 0.0756, 0.9334], ["O", 0.9957, 0.674, 0.8545], ["O", 0.5914, 0.1667, 0.8412], ["O", 0.2825, 0.5407, 0.0802], ["Al", 0.1773, 0.4583, 0.0097], ["O", 0.0664, 0.7852, 0.6788], ["Si", 0.7697, 0.4246, 0.8105], ["Al", 0.4867, 0.2426, 0.764], ["O", 0.3958, 0.5875, 0.8629], ["O", 0.9094, 0.0835, 0.8015], ["O", 0.0933, 0.8543, 0.461], ["Si", 0.158, 0.2895, 0.1918], ["O", 0.6863, 0.4198, 0.7046], ["O", 0.8696, 0.4114, 0.276], ["O", 0.5491, 0.0748, 0.141], ["O", 0.1074, 0.8572, 0.8759], ["Si", 0.3801, 0.7965, 0.6434]]}, "structure_after_r2scan": {"lattice_angstrom": [[12.096, 0.375, 0.068], [0.375, 12.188, -0.174], [0.068, -0.174, 12.407]], "sites_fractional": [["O", 0.9753, 0.1578, 0.991], ["O", 0.7233, 0.4798, 0.1063], ["O", 0.501, 0.291, 0.1968], ["O", 0.8918, 0.4176, 0.7557], ["Al", 0.4138, 0.5488, 0.1384], ["O", 0.4995, 0.3871, 0.807], ["Al", 0.6936, 0.2041, 0.9333], ["O", 0.8954, 0.137, 0.5863], ["Al", 0.5978, 0.3913, 0.1317], ["O", 0.4901, 0.7429, 0.6087], ["O", 0.4627, 0.3788, 0.423], ["O", 0.882, 0.5773, 0.0034], ["Si", 0.554, 0.6337, 0.5559], ["O", 0.202, 0.6692, 0.797], ["Al", 0.463, 0.8812, 0.8713], ["O", 0.3759, 0.9941, 0.8911], ["Al", 0.3467, 0.1253, 0.9266], ["Al", 0.0322, 0.4262, 0.7448], ["Al", 0.1195, 0.9758, 0.3846], ["Al", 0.2231, 0.0147, 0.1885], ["Si", 0.1958, 0.2396, 0.6265], ["O", 0.6237, 0.2586, 0.0503], ["Si", 0.98, 0.1765, 0.4977], ["Si", 0.9686, 0.364, 0.3516], ["O", 0.1466, 0.9939, 0.0426], ["Al", 0.3926, 0.3385, 0.2916], ["Si", 0.0679, 0.9016, 0.991], ["O", 0.1238, 0.3486, 0.0786], ["Al", 0.5166, 0.4906, 0.3595], ["O", 0.1466, 0.3107, 0.7395], ["O", 0.7083, 0.0525, 0.6906], ["Si", 0.3734, 0.0582, 0.6299], ["O", 0.6786, 0.6792, 0.0398], ["O", 0.0692, 0.8014, 0.0762], ["O", 0.4837, 0.0951, 0.6971], ["O", 0.2475, 0.0279, 0.345], ["Si", 0.7874, 0.6475, 0.4687], ["Al", 0.4207, 0.4586, 0.9165], ["O", 0.0873, 0.2242, 0.5587], ["O", 0.415, 0.486, 0.2606], ["O", 0.5609, 0.8585, 0.1469], ["O", 0.3743, 0.7878, 0.7849], ["Si", 0.9992, 0.5803, 0.9411], ["Si", 0.0876, 0.7486, 0.7988], ["O", 0.986, 0.7682, 0.2773], ["O", 0.5201, 0.5314, 0.633], ["O", 0.2813, 0.4077, 0.9223], ["O", 0.0384, 0.4535, 0.4187], ["O", 0.4146, 0.1952, 0.0258], ["O", 0.8481, 0.7618, 0.4643], ["O", 0.4092, 0.1048, 0.5155], ["Al", 0.2055, 0.6776, 0.0767], ["Si", 0.5566, 0.7468, 0.0704], ["O", 0.7535, 0.6066, 0.3493], ["O", 0.112, 0.9322, 0.2434], ["O", 0.2532, 0.1185, 0.6624], ["O", 0.0226, 0.0767, 0.4194], ["O", 0.0611, 0.4981, 0.631], ["O", 0.2775, 0.7422, 0.9781], ["O", 0.0576, 0.4699, 0.8801], ["Si", 0.5987, 0.0443, 0.7602], ["Si", 0.5166, 0.1938, 0.1046], ["O", 0.1981, 0.7259, 0.2103], ["O", 0.2644, 0.3442, 0.2329], ["Si", 0.7482, 0.5649, 0.0073], ["O", 0.7698, 0.0877, 0.9623], ["Al", 0.133, 0.7613, 0.5631], ["O", 0.7224, 0.5088, 0.89], ["O", 0.51, 0.3029, 0.6285], ["O", 0.4812, 0.9868, 0.3172], ["O", 0.3596, 0.2244, 0.8184], ["O", 0.3581, 0.9785, 0.1473], ["O", 0.4919, 0.4549, 0.0435], ["O", 0.5157, 0.6069, 0.4369], ["O", 0.061, 0.658, 0.4878], ["O", 0.684, 0.6537, 0.5546], ["Al", 0.4139, 0.2709, 0.499], ["Si", 0.0093, 0.5377, 0.5195], ["Al", 0.3796, 0.0737, 0.3767], ["Si", 0.0876, 0.8045, 0.2088], ["O", 0.1732, 0.1569, 0.1567], ["O", 0.0576, 0.2934, 0.2764], ["O", 0.483, 0.6655, 0.1355], ["Al", 0.9798, 0.766, 0.415], ["Si", 0.4865, 0.9675, 0.1883], ["O", 0.5058, 0.7834, 0.958], ["Al", 0.8429, 0.0835, 0.6955], ["O", 0.7645, 0.2958, 0.8653], ["O", 0.3703, 0.9288, 0.6318], ["Al", 0.7569, 0.4972, 0.2578], ["O", 0.6273, 0.4404, 0.2706], ["O", 0.9202, 0.2781, 0.4353], ["O", 0.2909, 0.3038, 0.5724], ["Al", 0.1103, 0.1392, 0.0261], ["Si", 0.5555, 0.418, 0.6864], ["O", 0.2715, 0.7495, 0.5894], ["Al", 0.2331, 0.2933, 0.8537], ["O", 0.9419, 0.9494, 0.9845], ["O", 0.8764, 0.5584, 0.5226], ["Si", 0.3152, 0.6921, 0.8623], ["O", 0.0961, 0.5888, 0.0324], ["O", 0.2045, 0.1799, 0.9313], ["O", 0.38, 0.2146, 0.3632], ["O", 0.5775, 0.9278, 0.803], ["Si", 0.8991, 0.0676, 0.936], ["O", 0.9933, 0.681, 0.8591], ["O", 0.5891, 0.1608, 0.8395], ["O", 0.2825, 0.5472, 0.0852], ["Al", 0.1845, 0.461, 0.0246], ["O", 0.056, 0.7826, 0.68], ["Si", 0.771, 0.4093, 0.805], ["Al", 0.486, 0.2404, 0.7596], ["O", 0.3981, 0.5862, 0.864], ["O", 0.9189, 0.0629, 0.8061], ["O", 0.0887, 0.8569, 0.4599], ["Si", 0.1577, 0.2914, 0.192], ["O", 0.6863, 0.4085, 0.7027], ["O", 0.8738, 0.4164, 0.2781], ["O", 0.5518, 0.0721, 0.1399], ["O", 0.1078, 0.8576, 0.8729], ["Si", 0.3735, 0.7977, 0.649]]}, "run_times": ["r²SCAN and HSE06 on the channel's crystal in our DFT code (8 atoms): 279 s on 16 vCPUs (AMD EPYC).", "melt, quench and vibrations of the glass with PET-MAD, 6 runs (121 atoms): 1,973 to 2,787 s each on 4 vCPUs (AMD EPYC).", "r²SCAN relaxation of the glass in our DFT code, 6 runs (121 atoms): 88 to 274 s each on 16 vCPUs (AMD EPYC).", "levels of the glass in our DFT code, once with HSE06 and twice with dielectric-dependent PBE0, 6 runs (121 atoms): 221 to 248 s each on 16 vCPUs (AMD EPYC).", "melt and quench of the insulator on the channel with PET-MAD, 10 runs (265 atoms): 901 to 1,931 s each on 16 vCPUs (AMD EPYC, Intel Xeon).", "r²SCAN relaxation of the stack in our DFT code, 10 runs (265 atoms): 220 to 509 s each on 16 vCPUs (AMD EPYC, Intel Xeon)."]}